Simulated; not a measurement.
{"formula": "Ba2GaBi3", "space_group": "Pmm2", "property": "orbital make-up of the electronic states", "method": {"name": "r²SCAN+rVV10, with Löwdin's projections of the states", "program": "our DFT code", "known_error": "In our tests on 61 crystals, our DFT code and VASP agreed within 0.05 eV on a centre and 1 point on a share nine times in ten, but another choice of orbitals often changes a share by 10 to 60% of itself, and typically moves a centre by 0.1 eV, or by 0.3 for an early metal's d and 0.7 for a metal's p."}, "notes": ["Our DFT code projects the states on free atoms' orbitals, made orthogonal by Löwdin's method, and our own script averages over energy, so counts and shares are approximate.", "A shell's centre is the mean energy of the middle 80% of its filled states, over all its element's atoms, and its marks are the means around their 10% and 90% points. Its count includes its share of the bonds, so a formally empty shell has one too.", "Energies are from the Fermi level, and states are counted down to −17 eV. A shell may have gaps between its marks, so its centre is a mean and needn't be a level. Weight in a distant band can pull a mark far out, and the centre too.", "Densities of states are of both spins, and are converged to about 5%, except beside narrow peaks and in dips. Those at the Fermi level are averaged over about 0.1 eV, so beside a steep edge they take in its tail.", "The rest of the states lies in shells that aren't named, such as most elements' outer s, or in no orbital, as between the atoms. Most metals' empty p shells aren't projected on, so their neighbours' counts and shares take in part of that weight.", "The empty d shell of Ba is projected on for the shares, and not for the counts.", "The d shell of Ba is wide enough to take in part of the neighbours' states, so its weight at the Fermi level can be too high.", "These states are calculated without spin–orbit coupling, which would split Ba 5p and Bi 6p."], "structure": {"cell": {"a": 4.837, "b": 4.977, "c": 9.258}, "sites": [["Ba", "1a", 0, 0, 0], ["Ba", "1b", 0, 0.5, 0.4917], ["Ga", "1c", 0.5, 0, 0.6674], ["Bi", "1c", 0.5, 0, 0.3661], ["Bi", "1d", 0.5, 0.5, 0.1447], ["Bi", "1d", 0.5, 0.5, 0.807]], "relaxed_in": "r²SCAN+rVV10", "starting_structure": "a calculated one from the Alexandria database"}, "values": {"filled_shells": {"Ba 5p": {"electrons_per_atom": 6.0, "centre_eV": -14.16, "lower_mark_eV": -14.3, "upper_mark_eV": -13.9}, "Ga 4s": {"electrons_per_atom": 1.5, "centre_eV": -5.71, "lower_mark_eV": -9.5, "upper_mark_eV": -1.3}, "Ga 4p": {"electrons_per_atom": 2.3, "centre_eV": null, "lower_mark_eV": null, "upper_mark_eV": -0.4}, "Bi 6s": {"electrons_per_atom": 1.8, "centre_eV": -10.8, "lower_mark_eV": -12.0, "upper_mark_eV": -6.4}, "Bi 6p": {"electrons_per_atom": 3.8, "centre_eV": -2.32, "lower_mark_eV": -5.6, "upper_mark_eV": -0.7}}, "states_at_the_fermi_level_per_eV_per_atom": 0.48, "mean_states_per_eV_per_atom_in_ranges_from_the_fermi_level": {"−1.5 to 0 eV": 0.54, "−0.3 to 0 eV": 0.51, "0 to 0.3 eV": 0.41, "0 to 1.5 eV": 0.46}, "shares_at_the_fermi_level_percent": {"Bi 6p": 50, "Ba 5d": 25, "Ga 4p": 15, "Bi 6s": 4, "Ga 4s": 2, "the rest": 4}, "states_at_the_fermi_level_per_eV_per_atom_of_its_element": {"Ba 5d": 0.36, "Ga 4s": 0.064, "Ga 4p": 0.44, "Bi 6s": 0.04, "Bi 6p": 0.48}}, "ground_state": {"method": "r²SCAN+rVV10", "program": "our DFT code", "energy_above_hull_meV_per_atom": 102, "magnetic_order": "none"}, "notes_on_the_results": {"notes": ["Part of Ga 4p lies far down, among the s bands, which pull its lower mark down to −10.8 eV, and can pull its centre too, which comes out at −2.77 eV, so neither is given as a value.", "Within 1.5 eV of the Fermi level the density of states, per eV and atom and averaged over about 0.1 eV, is highest (1.00) at the lower end of that range. Within 1.5 eV of the Fermi level it is lowest (0.36) at −1.00 eV."]}, "run_times": {"this_property": ["Our DFT code, r²SCAN+rVV10 single point with density of states, 2 runs (6 atoms, 224 k-points, 1,274-point k-mesh for the density of states): 37 to 39 s each on 16 vCPUs (AMD EPYC).", "Of these, the runs added for the analysis of the shells (methods run: r²SCAN+rVV10) used 9.9 vCPU-minutes.", "Of these, the runs added for the analysis of the Fermi level (methods run: r²SCAN+rVV10) used 10 vCPU-minutes.", "A calculation may also rest on runs that weren't added for it."]}}